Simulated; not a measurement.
{"formula": "Hg2InF8", "space_group": "C2/m", "property": "effective masses", "method": {"name": "r²SCAN+rVV10 without spin–orbit coupling or phonons, as the bare bands' conductivity masses, averaged over each edge's carriers at 300 K", "program": "The DFT code and BoltzTraP2 26.3.1", "known_error": "We have no test on magnets, whose masses depend strongly on the functional."}, "notes": ["A carrier's mass is the harmonic mean over directions.", "The distance to the next band is the least at one k-point, among the states within 0.1 eV of the edge.", "A density-of-states mass is that of one band with both spins which would hold as many carriers.", "Spin–orbit coupling on its heavy atoms can change the masses markedly.", "The moments are held in their order, which a real crystal may have lost at 300 K. Another order, even of nearly the same energy, can halve or double a heavy mass.", "Coordinates of k are in the reciprocal axes of the conventional cell.", "The remaining notes are on the crystal's structure and ground state.", "r²SCAN+rVV10 can choose the wrong magnetic order, or give one to a crystal that really has none."], "caution": "Some of these results are doubtful; see the notes after them.", "structure": {"cell": {"a": 9.303, "b": 7.226, "c": 4.999, "beta": 105.28}, "sites": [["Hg", "4i", 0.3206, 0, 0.5526], ["In", "2a", 0, 0, 0], ["F", "4i", 0.1654, 0, 0.7955], ["F", "4i", 0.4373, 0, 0.2376], ["F", "8j", 0.1321, 0.187, 0.2734]], "relaxed_in": "r²SCAN+rVV10", "starting_structure": "a calculated one from the Alexandria database"}, "values": {"electron_mass_mₑ": 2.5, "electron_masses_by_direction_mₑ": {"at 2° from [10−1]": 0.97, "at 22° from the normal to the ab plane": 7.3, "along b": 39}, "electron_density_of_states_mass_mₑ": 5.1, "effective_density_of_conduction_states_at_300_K_per_cm3": 2.9e+20, "conduction_bottom_at": "near k = (0.5, 0, 0)", "distance_to_the_next_conduction_band_of_its_spin_eV": 2.86, "distance_to_the_conduction_bottom_of_the_other_spin_eV": 2.59, "hole_mass_mₑ": 1.5, "hole_masses_by_direction_mₑ": {"at 20° from a": 0.61, "at 20° from the normal to the ab plane": 4.3, "along b": 7.0}, "hole_density_of_states_mass_mₑ": 3.1, "effective_density_of_valence_states_at_300_K_per_cm3": 1.3e+20, "valence_top_at": "zone-boundary point k = (0.5, 0.5, 0)", "distance_to_the_next_valence_band_of_its_spin_eV": 0.54, "distance_to_the_valence_top_of_the_other_spin_eV": 0.23}, "ground_state": {"method": "r²SCAN+rVV10", "program": "dft", "energy_above_hull_meV_per_atom": 76, "magnetic_order": "ferromagnetic", "kind_of_order_is_decided_in_this_method": false}, "notes_on_the_results": {"notes": ["The gap of these bands, 0.15 eV, is well under HSE06's, 0.82, so their edges may be other states than the real ones, or have other shapes.", "The remaining notes are on the crystal's structure and ground state.", "Started from a learned potential's guess instead, DFT relaxes the crystal into another form, with space group C2/m and 14.02 Å³ per atom, which is 11 meV per atom lower, and which the energy above the hull doesn't count.", "The magnetic order is undecided, since the lowest states are too close to rank with confidence.", "The gap depends on the order: in r²SCAN+rVV10 and on the same k-points, another state, with opposed spins and no net moment, has a gap that is 0.15 eV wider.", "In r²SCAN+rVV10, a gap as narrow as this crystal's is often half the real one, or less."]}, "run_times": {"this_property": ["r²SCAN+rVV10 single point with band energies, 6 runs (11 atoms, 256 k-points, spin-polarised): from 12 s (bands at 1 k-point) to 44 s (bands at 271 k-points) on 16 vCPUs (Intel Xeon), summing to 3.0 min.", "BoltzTraP2, band interpolation and Boltzmann transport (11 atoms, 4 bands, 627 irreducible k-points): 8 s on 4 vCPUs (Intel Xeon).", "Together these used 48 vCPU-minutes."]}}